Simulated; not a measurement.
{"formula": "Mg5SeS4", "space_group": "I4/mmm", "property": "doping limits", "method": {"name": "r²SCAN supercells of the charged native defects, at one k-point, corrected for their size, and set against HSE06's band edges", "program": "VASP 6.6.1, with our DFT code for the band edges and the permittivity, and pydefect 0.10.1 for the correction", "known_error": "Where two crystals' limits differed by 0.75 eV or more, the one with the lower value had reached the higher measured carrier density in 26 of 26 p-type pairs, mostly against three oxides, and 36 of 47 n-type ones, and in wide gaps the limits can be too hopeful by 0.7 eV or more."}, "notes": ["The limits are from vacancies of Mg, Se and S; interstitial Mg, Se and S; the antisites S on Mg, Se on Mg, Mg on S and Mg on Se. Net charges are in brackets, with any spin. With its electrons paired, each is taken at its usual charges, or, if it has none, at growing charges of both signs, up to one that is too great for it, and beyond 4 only as far as its ions' full charges lead. Unpaired electrons are tried where one of those states has a level for them. A listed state needn't be the defect's stable one anywhere in the gap, and at a high charge may include carriers that the host traps beside it. The supercell has 90 atoms, and its images lie 11.2 Å apart. There, at one mean-value k-point, away from Γ, VASP relaxed 113 defect structures with PBEsol, and then, with r²SCAN, each defect's best at each charge that it held. A relaxation stops, often at its first step in the second functional, once it is predicted to gain under 4 meV more in the first or 8 meV in the second, and that gain is counted. One that runs out of steps may have up to 50 meV left. The size correction (after Kumagai and Oba) uses a static permittivity of 15.5 to 15.9 by axis.", "A limit is the Fermi level at which the first of these native defects costs nothing, and says nothing of whether a dopant dissolves or is shallow.", "The remaining notes are on the crystal's structure and ground state.", "The gap in r²SCAN is typically 20 to 30% too narrow, by our tests."], "structure": {"cell": {"a": 3.722, "c": 26.274}, "sites": [["Mg", "2a", 0, 0, 0], ["Mg", "4e", 0, 0, 0.2003], ["Mg", "4e", 0, 0, 0.3964], ["Se", "2b", 0, 0, 0.5], ["S", "4e", 0, 0, 0.1018], ["S", "4e", 0, 0, 0.2989]], "relaxed_in": "r²SCAN", "starting_structure": "a calculated one from the Alexandria database"}, "values": {"host_band_gap_eV": 3.51, "p_type_limit_above_valence_band_eV": 0.26, "n_type_limit_below_conduction_band_eV": 0.1, "growth_for_these_limits": "the best for each doping"}, "ground_state": {"method": "r²SCAN", "program": "our DFT code", "energy_above_hull_meV_per_atom": 13, "magnetic_order": "none"}, "notes_on_the_results": {"notes": ["Aligned by the mean electrostatic potential, HSE06's valence-band top lies 0.40 eV below r²SCAN's, and its conduction-band bottom 0.07 eV below r²SCAN's, whose gap is 3.19 eV with the supercell's settings. The chemical potentials are bounded by the crystal's competing phases, calculated in our DFT code with r²SCAN at 0 K. Any lower form of its own formula is ignored. These energies put the crystal 13 meV per atom above its competing phases of other formulas, which is within the functional's error, so it is taken as level with them, which narrows the chemical potentials' range or fixes them.", "p-type limit: 0.26 eV, counted from the valence-band top into the gap. With the Fermi level there, the S vacancy (2+) costs nothing. This is with chemical potentials, counted from the elements at 0 K, of −2.91 eV for Mg, −0.03 eV for Se and −0.44 eV for S, in equilibrium with solid MgS from the Materials Project, solid MgSe from the Materials Project and solid MgSe₂ from the Materials Project.", "In that growth, with the Fermi level at the valence-band top, the formation energies, in the order in which the donors would pin it, are −0.53 eV for the S vacancy (2+), −0.34 eV for Se on Mg (2+), −0.16 eV for the Se vacancy (2+), 0.77 eV for S on Mg (2+), 1.06 eV for interstitial Mg (2+), 2.20 eV for Mg on S (4+), 2.58 eV for Mg on Se (4+), 2.70 eV for Mg on S (3+, spin 1/2), 0.96 eV for Se on Mg (+, spin 1/2), 3.07 eV for Mg on Se (3+, spin 1/2), 1.70 eV for the S vacancy (+, spin 1/2), 1.76 eV for the Se vacancy (+, spin 1/2), 1.90 eV for S on Mg (+, spin 1/2), 3.95 eV for Mg on S (2+), 4.29 eV for Mg on Se (2+), 4.07 eV for interstitial Mg (+, spin 1/2), 6.89 eV for Mg on S (+, spin 1/2) and 7.17 eV for Mg on Se (+, spin 1/2). Around the S vacancy (2+), its 6 nearest Mg (at first 2.59 to 2.68 Å away) move about 0.3 Å outwards.", "n-type limit: 0.10 eV, counted from the conduction-band bottom into the gap. With the Fermi level there, the Mg vacancy (2−) costs nothing. The mean of this limit and that from DD-RSH-CAM's edge is too near zero to tell whether n-type doping is hindered. This is with chemical potentials, counted from the elements at 0 K, of 0.00 eV for Mg, −2.95 eV for Se and −3.35 eV for S, in equilibrium with elemental Mg, solid MgS from the Materials Project and solid MgSe from the Materials Project.", "In that growth, with the Fermi level at the conduction-band bottom, the formation energies, in the order in which the acceptors would pin it, are −0.20 eV for the Mg vacancy (2−), 5.96 eV for S on Mg (4−), 6.17 eV for Se on Mg (4−), 5.88 eV for Mg on Se (3−, spin 1/2), 5.94 eV for Mg on S (3−, spin 1/2), 6.29 eV for S on Mg (3−, spin 1/2), 6.39 eV for Se on Mg (3−, spin 1/2), 5.12 eV for S on Mg (2−), 5.25 eV for Mg on Se (2−), 5.30 eV for Mg on S (2−), 5.34 eV for Se on Mg (2−), 2.78 eV for the Mg vacancy (−, spin 1/2), 5.65 eV for interstitial S (2−), 6.35 eV for interstitial Se (2−), 4.49 eV for Mg on Se (−, spin 1/2), 4.60 eV for Mg on S (−, spin 1/2), 5.78 eV for interstitial S (−, spin 1/2), 6.30 eV for interstitial Se (−, spin 1/2), 7.01 eV for Se on Mg (−, spin 1/2) and 7.16 eV for S on Mg (−, spin 1/2). Where a defect costs more at a greater charge, by these energies it never takes that charge with the Fermi level in the gap. Around the Mg vacancy (2−), its 4 nearest Se (at first 2.63 Å away) move about 0.05 Å outwards, and its 2 nearest S (at first 2.68 Å away) move about 0.15 Å outwards.", "HSE06 often falls short in a gap this wide. DD-RSH-CAM, a hybrid whose exact exchange follows the crystal's screening in r²SCAN, puts the band edges 4.1 eV apart, by our DFT code and without spin–orbit coupling. With its edges in place of HSE06's, the same defects would give a p-type limit of 0.60 eV and an n-type limit of 0.36 eV. In our tests on four oxides and nitrides, published n-type limits lay within about 0.2 eV of DD-RSH-CAM's, and three p-type ones between the two hybrids'.", "S on Mg (4+), S on Mg (3+), Se on Mg (4+) and Se on Mg (3+) are left out, since each doesn't hold that charge here, and takes electrons from the valence band or from distant atoms. The S vacancy (2−), the S vacancy (−), the Se vacancy (2−), the Se vacancy (−), Mg on S (4−) and Mg on Se (4−) are left out, since each doesn't hold that charge here, and gives electrons to the conduction band or to distant atoms. Whether a defect holds a charge was tested only in PBEsol or r²SCAN, so a state that is left out might be held with the Fermi level between r²SCAN's band edge and HSE06's. The p-type limit lies beyond r²SCAN's own band edge, so such a state could pin the Fermi level sooner. A hole or an electron in a wide orbital that is made of a band's own states is taken to move with that band's edge from r²SCAN to HSE06. The formation energies above include that change, which is 0.40 eV for the Mg vacancy (−, spin 1/2)."]}, "run_times": {"this_property": ["Our DFT code, r²SCAN single point (10 atoms, 49 k-points): 6 s on 4 vCPUs (AMD EPYC).", "Our DFT code, HSE06 single point with band energies (10 atoms, 25 k-points, bands at 4 k-points): 22 s on 16 vCPUs (AMD EPYC).", "Our DFT code, r²SCAN single point with band energies (10 atoms, 144 k-points, bands at 4 k-points): 6 s on 4 vCPUs (AMD EPYC).", "Our DFT code, r²SCAN DFPT Γ-point phonons, permittivity and Born charges with their ground state (10 atoms, 49 k-points, further k-points of its own for the field's response): 23 s on 16 vCPUs (Intel Xeon).", "pydefect, finite-size charge corrections, 151 runs: 2 to 4 s each on 4 vCPUs, summing to 7.0 min.", "Our DFT code, r²SCAN DFPT permittivity and Born charges with their ground state (10 atoms, 49 k-points, further k-points of its own for the field's response): 30 s on 4 vCPUs (AMD EPYC).", "Our DFT code, RPA@r²SCAN dielectric matrix at one q-point with its ground state (10 atoms, 9 k-points, 759 empty bands, 150 eV screening cutoff): 18 s on 16 vCPUs (AMD EPYC).", "Our DFT code, DD-RSH-CAM single point (10 atoms, 25 k-points): 15 s on 16 vCPUs (AMD EPYC).", "Our DFT code, DD-RSH-CAM's screened stand-in single point with band energies (10 atoms, 25 k-points, bands at 4 k-points): 30 s on 16 vCPUs (AMD EPYC).", "Its runs, timed or not, include those on the perfect crystal, and any on an element, but not those behind its hull of competing phases."]}}